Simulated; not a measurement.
{"fragment": "Pt(CH3)3Cp", "formula": "PtC8H14", "covered_by": "Pt*, 28 in the cell, or 17.7 a nm²", "abbreviations": {"Cp": "cyclopentadienyl, C5H5"}, "face": "PtSi(011)", "about": "Part of a network of reactions for the thermal atomic layer deposition of PtSi on itself. The slab was cut from the crystal at rev-vdW-DF2's lattice (a = 5.657, b = 3.626, c = 5.967 Å), and is 8.2 Å thick, with its lowest 50% of atoms held and Si outermost. In rev-vdW-DF2 it had the lowest surface energy of 37 endings of 9 low-index faces that aren't polar, each in its smallest cell, at chemical potentials midway between those of the film's equilibria with its two neighbouring solids. In rev-vdW-DF2's tests of this slab with Cl, CO and an adatom, a finer k-mesh than the energies' moved an energy of adsorption by up to 0.02 eV (1.4%), and more held layers by 0.11 eV (9.7%), where the percentages are of those energies' mean size.", "method": "Plane-wave PAW DFT in our DFT code. rev-vdW-DF2 made the structures and vibrations, from starts that learned potentials proposed, and r²SCAN+rVV10, optB88-vdW and RPBE are single points on those structures. optB88-vdW is close kin to rev-vdW-DF2, so their agreement shows little. RPBE has no dispersion, so it binds large fragments too weakly, to the slab and to each other. A star marks what is adsorbed. Energies are electronic, with no zero-point energy unless they say so. PET-MAD ran with D3 dispersion. The slab is Pt48Si48, with its lowest 48 atoms held, in a cell of 1.58 nm² by 30 Å, with a dipole correction. Its k-mesh is 2×2 shifted for structures and 2×2 shifted for energies, which are extrapolated from a Gaussian smearing of 0.2 eV. Each energy had a search for lower electronic states. rev-vdW-DF2's also tested for a magnet, and the other methods have spin only where it found one. In a bond or a structure the slab's atoms are marked (s) and the layer's (l), and z is from the slab's highest atom under the layer alone. Atoms count as bonded within 1.22 times the sum of their covalent radii plus 0.1 Å, and hollows of different stacking aren't told apart. Wavenumbers are with the slab held still, so by the reduced mass the stretch of a bond to one of its atoms is too low, by up to about half where that atom is much the lighter. The layer is held still too, so the stretch of a heavy atom's bond to one of its light atoms can be several times too low. The layer serves as the surface. Its atoms stay near their places in the lowest arrangement found in which all touch the slab, and none of the slab's moves by over about 1.8 Å. Each energy is taken against that layer alone. Whatever the equation names is added to the whole layer. Whether such a layer would form, or last at a process's temperature, isn't tested here.", "the_layer_alone_in_rev-vdW-DF2": {"copies_by_their_bonds": {"Pt to 1 Si": 14, "Pt to 1 Pt and 2 Si": 4, "Pt to 2 Pt and 1 Si": 4, "Pt to 1 Pt and 1 Si": 4, "Pt to 3 Pt and 2 Si": 2}, "contacts_of_bonding_length_between_copies": {"Pt–Pt": 84}, "it_rebuilds_the_face": "It moves atoms of the slab by up to about 1.1 Å."}, "known_errors": ["Against 9 binding energies of H, O and small molecules on Ru, Rh and Ir, derived from measurements, the mean absolute error was 0.33 eV (29% of the mean size) in rev-vdW-DF2, 0.49 (43%) in r²SCAN+rVV10, 0.33 (29%) in optB88-vdW and 0.29 (25%) in RPBE. In rev-vdW-DF2, all of them were too strong. RPBE's error is mostly that of NH₃ and two alkanes, which it binds too weakly or not at all. In rev-vdW-DF2, 7 differences between them of over 0.2 eV (0.61 on average) were 25% off, and 100% had the right sign. So rev-vdW-DF2 missed our pass mark (0.2 eV and 25%, with differences under 50% off and 85% right in sign). Trends between faces are barely tested. No measured case had a halogen, a precursor or a large ligand, or was on Mo or a compound.", "In all 26 whole reactions that were checked against tabulated enthalpies (of metal halides, carbonyls and RuO₄), all four methods put the way from the gaseous precursor to the film too far uphill, by a mean 1.6 to 1.9 eV a molecule (47% to 57% of the mean size). Their spread doesn't show this error, and how it's shared among the steps is unknown.", "That check is of clean faces. Among spectators only two values were checked, water's binding among O on Ru and CO's barrier to burning among O on Rh (with 0.44 of a layer, against the measured 0.5), and the mean absolute error was 0.18 eV (20% of the mean size) in rev-vdW-DF2, 0.33 (37%) in r²SCAN+rVV10, 0.18 (21%) in optB88-vdW and 0.27 (30%) in RPBE. These are too few for a pass.", "A lower arrangement may exist. A fragment that is no step's reactant has seldom had such a start.", "Of 161 random states and tops on covered faces, a search twice as long from another seed found one lower by over 0.1 eV for 29 (18%), by 1.12 eV at most, and only a higher one for 25. It found one for 1 of the 2 that had none.", "In 14 random cases with no spin in the narrower cells, VASP's r²SCAN+rVV10 gave the saddles' heights over their two ends within 0.008 eV of this program's on average (1.0% of their mean size), and 0.04 eV at worst."], "search": "The learned potential PET-MAD relaxed 112 starts, and then 96 changes to the lowest. The starts brought the free molecule down onto the layer, so a lower form may lie behind a barrier. Another learned potential relaxed the lowest again, with more starts. DFT relaxed 5 of the proposed structures.", "reaction": "Pt(CH3)3Cp(g) → Pt(CH3)3(Cp)*", "its_energy_eV": {"covered": {"rev-vdW-DF2": -1.89, "r²SCAN+rVV10": -2.18, "optB88-vdW": -2.05, "RPBE": -0.09, "range": "2.09 eV, 135% of their mean size (0.29 eV without RPBE)", "signs": "agree"}, "clean": {"rev-vdW-DF2": -0.83, "r²SCAN+rVV10": -1.06, "optB88-vdW": -0.91, "RPBE": 0.12}}, "rise_from_the_clean_face_eV": {"rev-vdW-DF2": -1.06, "r²SCAN+rVV10": -1.12, "optB88-vdW": -1.14, "RPBE": -0.2, "range": "0.94 eV, 107% of their mean size (0.08 eV without RPBE)", "signs": "agree"}, "in_rev-vdW-DF2": {"bonded": "Pt to 2 Pt; C to 1 Pt (×3)", "bonded_on_the_clean_face": "C to 1 Si", "bonds_to_the_slab_Å": {"Pt1–Pt(l)": [2.81, 2.96], "C18–Pt(l)": [2.28], "C20–Pt(l)": [2.17], "C22–Pt(l)": [2.15]}, "own_bonds_Å": {"Pt1–C2": 2.07, "Pt1–C6": 2.09, "Pt1–C10": 2.07, "Pt1–C14": 2.31, "Pt1–C16": 2.35, "C14–C16": 1.41, "C16–C18": 1.46, "C18–C20": 1.43, "C14–C22": 1.47, "C20–C22": 1.49}, "bader_charge_e": 0.27, "bader_charges_e": {"Pt1": 0.4, "C2": -0.13, "C6": -0.08, "C10": -0.06, "C14": -0.07, "C16": -0.07, "C18": -0.06, "C20": -0.08, "C22": -0.06}, "work_function_eV": {"the_layer_alone": 5.58, "with_it": 4.56}, "wavenumbers_cm-1": "38 42 68 80 100 109 138 156 165 173 200 206 226 251 271 329 340 374 507 529 541 572 613 767 769 783 795 797 803 815 827 844 848 867 894 909 930 968 1005 1032 1062 1181 1193 1220 1233 1253 1319 1342 1373 1389 1401 1403 1407 1418 1430 2896 2936 2940 2942 2985 2987 3007 3031 3037 3058 3058 3114 3123 3136", "structure_Å": "Pt1 0.00 0.00 4.65; C2 1.70 -1.06 4.12; H3 2.19 -1.47 5.01; H4 2.37 -0.37 3.60; H5 1.43 -1.89 3.45; C6 -0.65 -1.81 5.47; H7 -0.87 -1.68 6.53; H8 0.12 -2.59 5.33; H9 -1.56 -2.07 4.91; C10 0.98 0.26 6.45; H11 1.46 -0.67 6.78; H12 0.25 0.59 7.21; H13 1.74 1.04 6.29; C14 -1.09 1.94 5.26; H15 -0.43 2.36 6.01; C16 -2.02 0.90 5.46; H17 -2.17 0.34 6.38; C18 -2.99 0.92 4.37; H19 -3.96 0.43 4.40; C20 -2.66 2.02 3.51; H21 -3.38 2.56 2.89; C22 -1.40 2.65 4.00; H23 -1.34 3.74 4.00; Pt(l) -1.95 0.26 2.45; Pt(l) 0.12 1.96 2.64"}, "notes": ["Pt(CH3)3(Cp)* is bound differently on the clean face (C to 1 Si), so the two faces' values are of unlike states."], "doubts": ["Some of these results are doubtful; see the notes after them."], "notes_on_the_results": {"doubts": ["In rev-vdW-DF2 1 of 5 starts of Pt(CH3)3(Cp)* didn't stay as they were. The lowest of those became Pt(CH3)3* + (Cp)*, 0.19 eV above the given state, which may be short-lived."]}, "run_times": ["a search for a fragment's layers with the learned potential PET-MAD (128 atoms): 9,086 s on 16 vCPUs (AMD EPYC).", "anneals by molecular dynamics, and relaxations with a learned potential, and not DFT (124 atoms): 121 s on one shared H100.", "relaxations with a learned potential, and not DFT, 2 runs (124 to 147 atoms): 1 to 16 s each on one shared H100.", "rev-vdW-DF2 relaxation of a slab in our DFT code, 10 runs (124 to 147 atoms): 258 to 3,014 s each on 16 vCPUs (AMD EPYC, Intel Xeon).", "rev-vdW-DF2 single point on a slab in our DFT code, with a search for lower electronic states, 4 runs (124 to 147 atoms): 56 to 765 s each on 16 vCPUs (AMD EPYC).", "a search for a fragment's poses with the learned potential PET-MAD (147 atoms): 1,866 s on 16 vCPUs (Intel Xeon).", "r²SCAN+rVV10 single point on a slab in our DFT code, with a search for lower electronic states, 2 runs (124 to 147 atoms): 268 to 459 s each on 16 vCPUs (AMD EPYC, Intel Xeon).", "optB88-vdW single point on a slab in our DFT code, with a search for lower electronic states, 2 runs (124 to 147 atoms): 118 to 146 s each on 16 vCPUs (Intel Xeon).", "RPBE single point on a slab in our DFT code, with a search for lower electronic states, 2 runs (124 to 147 atoms): 224 to 243 s each on 16 vCPUs (Intel Xeon).", "rev-vdW-DF2 force constants of an adsorbate by finite differences in our DFT code, 4 runs (147 atoms): 1,270 to 2,376 s each on 16 vCPUs (AMD EPYC, Intel Xeon)."]}